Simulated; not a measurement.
{"material": "amorphous Si₀.₉Ga₀.₁O₁.₄₂N₀.₃₅ on Si", "family": "amorphous insulators on silicon, germanium and other cubic channels", "design": {"channel": "Si", "host": "Si", "guest": "Ga", "share": 0.1, "nitrogen": 0.2}, "what": "one periodic stack of amorphous Si₀.₉Ga₀.₁O₁.₄₂N₀.₃₅ and Si(001), with two interfaces", "formula": "Ga5N21O82Si133", "method": "A stack is periodic, with two abrupt interfaces on Si(001), and has no native oxide, interlayer, hydrogen or fixed charge. The insulator has just enough extra anions to take the electrons of the faces' cut bonds. The insulator was melted and quenched between the faces by the learned potential PET-MAD, with every mass set to 25 u, under restraints that keep the channel whole, its back bonds free of anions, the anions apart and the film unpolarised. Then r²SCAN relaxed it for up to about eight steps at one k-point, with the channel's inner planes held, and lined up the two sides by the potentials at their atoms. The insulator's edges are medians over 5 cells of the glass alone, which PET-MAD quenched and r²SCAN relaxed. They are from PBE0 with 1/ε∞ of exact exchange, in one snapshot of PET-MAD's zero-point and 300 K vibrations. The channel's edges are HSE06's at r²SCAN's lattice, with the valence edge raised as spin–orbit coupling raises r²SCAN's. The code is our DFT code, but for the channel's lattice and spin–orbit shift and the glass's ε∞, which are VASP's.", "check_against_measurements": {"summary": "This method failed its check, against internal photoemission from one group on 12 channels and photoemission from seven groups on silicon. Between channels, a change in the insulator's conduction edge over the channel's valence edge was 0.68 eV off (root mean square), where 0.5 was allowed and predicting no change gives 0.70. A change of insulator was 0.69 eV off for electrons, against 0.64, and 0.87 for holes, against 0.92. Without silica, both were about twice as far off as predicting no change. Against internal photoemission, the conduction edges of insulators other than silica lay 0.5 eV too low on silicon, on average, and 0.5 eV too high on germanium. Barriers for holes were 0.7 eV too high on average, and Al₂O₃'s and HfO₂'s on silicon 0.9 to 2.3 eV too high. Nine of the alloy channels weren't compared, SiGe among them. The channel's gap, which the barrier for electrons subtracts, is unchecked, as are the density, the permittivity and the bonds.", "properties": {}}, "caveats": ["The potential feels no long-range field, and it sets where the ions near the interface end up, and so the interface's dipole. Melting eight pairs again in r²SCAN moved their mean barriers by up to 0.7 eV, and the standard errors leave that out.", "A stack has a gap if r²SCAN gives it over 0.3 eV at its one k-point. The others are averaged in, and the mean is unsound if they are the majority.", "By our own rule, a cell is partly crystallised if its cations' strongest Bragg peak is over half a perfect crystal's. Glassy ones have 0.15 to 0.4 of it, and some lie between.", "The hybrid's gaps of these glasses can miss those of real films by about 2 eV either way. Silica's is 9.9 eV against a measured 8.9 (Afanas'ev and Stesmans, 2000)."], "against_photoemission": "This very pair wasn't compared. In the check's SiO₂ on Si, the insulator's conduction edge over the channel's valence edge is 0.11 eV below the median of 3 series of measurements (whose values span 0.2 eV), and the barrier for holes is 1.13 eV above the median of 5 series of measurements (whose values span 0.5 eV). Nitrogen moves the valence edge, and this design may miss by another amount.", "this_stack": {"electron_barrier_ev": 1.794, "hole_barrier_ev": 4.473, "r2scan_gap_at_one_k_point_ev": 0.6}, "mean_of_all_stacks": {"electron_barrier_ev": 2.432, "hole_barrier_ev": 3.837, "percent_with_a_gap": 60.0}, "partly_crystallised": false, "strongest_bragg_peak_of_the_cations": 0.139, "mean_atom_of_the_channel_faces": {"bonds_to_insulator_anions": 2.0, "bonds_to_insulator_cations": 0.0, "bonds_along_the_face": 0.0, "share_with_under_four_bonds": 0.062}, "largest_force_left_ev_angstrom": 0.133, "quench_ps": 13.8, "structure_from_learned_potential": {"lattice_angstrom": [[10.88, 0.0, 0.0], [0.0, 10.88, 0.0], [0.0, 0.0, 32.231]], "sites_fractional": [["Si", 0.9994, 0.0325, 0.4267], ["Si", 0.2243, 0.2206, 0.4182], ["Si", 0.0261, 0.5262, 0.4212], ["Si", 0.2166, 0.7526, 0.4285], ["Si", 0.5315, 0.018, 0.4393], ["Si", 0.7271, 0.2384, 0.4227], ["Si", 0.4986, 0.5436, 0.4207], ["Si", 0.7167, 0.7264, 0.4215], ["Si", 0.1282, 0.3783, 0.379], ["Si", 0.383, 0.1109, 0.3837], ["Si", 0.1067, 0.8807, 0.3835], ["Si", 0.3605, 0.6489, 0.3792], ["Si", 0.6047, 0.3776, 0.3843], ["Si", 0.8676, 0.1336, 0.3795], ["Si", 0.6192, 0.8759, 0.3784], ["Si", 0.8688, 0.6219, 0.3812], ["Si", 0.9995, 0.2532, 0.3376], ["Si", 0.2471, 0.9944, 0.3402], ["Si", 0.9938, 0.7501, 0.339], ["Si", 0.2538, 0.5039, 0.3378], ["Si", 0.4948, 0.2455, 0.3391], ["Si", 0.7494, 0.9995, 0.3379], ["Si", 0.4984, 0.7536, 0.3364], ["Si", 0.7456, 0.4957, 0.339], ["Si", 0.125, 0.125, 0.2954], ["Si", 0.375, 0.375, 0.2954], ["Si", 0.125, 0.625, 0.2954], ["Si", 0.375, 0.875, 0.2954], ["Si", 0.625, 0.125, 0.2954], ["Si", 0.875, 0.375, 0.2954], ["Si", 0.625, 0.625, 0.2954], ["Si", 0.875, 0.875, 0.2954], ["Si", 0.0, 0.0, 0.2532], ["Si", 0.25, 0.25, 0.2532], ["Si", 0.0, 0.5, 0.2532], ["Si", 0.25, 0.75, 0.2532], ["Si", 0.5, 0.0, 0.2532], ["Si", 0.75, 0.25, 0.2532], ["Si", 0.5, 0.5, 0.2532], ["Si", 0.75, 0.75, 0.2532], ["Si", 0.125, 0.375, 0.211], ["Si", 0.375, 0.125, 0.211], ["Si", 0.125, 0.875, 0.211], ["Si", 0.375, 0.625, 0.211], ["Si", 0.625, 0.375, 0.211], ["Si", 0.875, 0.125, 0.211], ["Si", 0.625, 0.875, 0.211], ["Si", 0.875, 0.625, 0.211], ["Si", 0.0, 0.25, 0.1688], ["Si", 0.25, 0.0, 0.1688], ["Si", 0.0, 0.75, 0.1688], ["Si", 0.25, 0.5, 0.1688], ["Si", 0.5, 0.25, 0.1688], ["Si", 0.75, 0.0, 0.1688], ["Si", 0.5, 0.75, 0.1688], ["Si", 0.75, 0.5, 0.1688], ["Si", 0.125, 0.125, 0.1266], ["Si", 0.375, 0.375, 0.1266], ["Si", 0.125, 0.625, 0.1266], ["Si", 0.375, 0.875, 0.1266], ["Si", 0.625, 0.125, 0.1266], ["Si", 0.875, 0.375, 0.1266], ["Si", 0.625, 0.625, 0.1266], ["Si", 0.875, 0.875, 0.1266], ["Si", 0.0031, 0.0022, 0.082], ["Si", 0.2508, 0.2477, 0.0841], ["Si", 0.9989, 0.4989, 0.0849], ["Si", 0.2609, 0.7438, 0.0865], ["Si", 0.51, 0.9919, 0.083], ["Si", 0.7693, 0.2284, 0.0849], ["Si", 0.5092, 0.4945, 0.0839], ["Si", 0.7475, 0.7492, 0.0818], ["Si", 0.1185, 0.3682, 0.0435], ["Si", 0.3855, 0.1227, 0.0435], ["Si", 0.1494, 0.883, 0.0466], ["Si", 0.3839, 0.6209, 0.0428], ["Si", 0.6615, 0.371, 0.0481], ["Si", 0.8854, 0.1148, 0.0315], ["Si", 0.6166, 0.8576, 0.0347], ["Si", 0.8806, 0.6266, 0.041], ["Si", 0.0019, 0.2759, 0.9886], ["Si", 0.2888, 0.981, 0.9989], ["Si", 0.0473, 0.7352, 0.0099], ["Si", 0.2323, 0.5138, 0.0071], ["Si", 0.5141, 0.2672, 0.0127], ["Si", 0.7498, 0.9685, 0.9897], ["Si", 0.4625, 0.743, 0.9871], ["Si", 0.7917, 0.4696, 0.9985], ["O", 0.5943, 0.5126, 0.7441], ["Si", 0.1904, 0.7591, 0.8011], ["Si", 0.248, 0.2684, 0.5129], ["N", 0.3075, 0.5366, 0.8848], ["Si", 0.3619, 0.3973, 0.6448], ["Si", 0.1286, 0.5425, 0.6517], ["Ga", 0.5298, 0.3771, 0.5588], ["O", 0.323, 0.3018, 0.7549], ["O", 0.1294, 0.0208, 0.5706], ["N", 0.6079, 0.627, 0.447], ["Si", 0.817, 0.8273, 0.7112], ["O", 0.93, 0.7583, 0.6846], ["O", 0.6924, 0.3732, 0.8304], ["O", 0.7844, 0.3095, 0.4637], ["O", 0.5067, 0.2223, 0.8462], ["Si", 0.7285, 0.1341, 0.9156], ["N", 0.7321, 0.9935, 0.5159], ["O", 0.1105, 0.234, 0.5258], ["N", 0.5011, 0.9628, 0.8346], ["O", 0.0819, 0.4743, 0.9131], ["Si", 0.8542, 0.4198, 0.4897], ["O", 0.4571, 0.715, 0.8637], ["Ga", 0.5704, 0.1787, 0.6088], ["N", 0.131, 0.2337, 0.6076], ["Si", 0.9885, 0.8587, 0.8483], ["Si", 0.6707, 0.7236, 0.6422], ["O", 0.5211, 0.0715, 0.5688], ["Si", 0.6601, 0.9686, 0.8361], ["O", 0.4099, 0.8181, 0.5427], ["O", 0.0681, 0.4146, 0.6684], ["O", 0.7839, 0.7958, 0.4607], ["O", 0.1349, 0.6223, 0.9951], ["N", 0.4291, 0.3028, 0.6077], ["O", 0.4966, 0.3261, 0.9675], ["Si", 0.9412, 0.7277, 0.6333], ["O", 0.1579, 0.6513, 0.6855], ["O", 0.6581, 0.1336, 0.6525], ["O", 0.453, 0.0656, 0.4811], ["O", 0.1775, 0.7947, 0.5513], ["O", 0.9719, 0.4638, 0.4634], ["O", 0.3154, 0.0409, 0.6395], ["O", 0.7094, 0.8262, 0.8369], ["Si", 0.9771, 0.1128, 0.8777], ["O", 0.4081, 0.6461, 0.7345], ["Si", 0.4695, 0.1259, 0.5259], ["O", 0.4821, 0.2136, 0.7001], ["O", 0.946, 1.0, 0.8458], ["N", 0.5219, 0.5262, 0.5298], ["Si", 0.2199, 0.1519, 0.9206], ["O", 0.4262, 0.5219, 0.8066], ["O", 0.1266, 0.6294, 0.435], ["Si", 0.6347, 0.605, 0.5008], ["O", 0.2007, 0.6144, 0.8115], ["O", 0.1128, 0.1287, 0.4286], ["Si", 0.247, 0.2611, 0.7966], ["O", 0.4551, 0.4606, 0.6768], ["O", 0.3088, 0.1365, 0.8141], ["Si", 0.2274, 0.4364, 0.9167], ["Si", 0.6871, 0.8667, 0.4933], ["Si", 0.3434, 0.2225, 0.7141], ["O", 0.0231, 0.6055, 0.6238], ["O", 0.9291, 0.7763, 0.8121], ["N", 0.8717, 0.9769, 0.7225], ["N", 0.906, 0.3958, 0.9687], ["O", 0.5487, 0.7281, 0.7897], ["O", 0.7233, 0.0151, 0.7936], ["Si", 0.0629, 0.1564, 0.5666], ["O", 0.7765, 0.7611, 0.754], ["N", 0.4767, 0.6595, 0.9457], ["O", 0.0152, 0.8395, 0.6119], ["Si", 0.9969, 0.0331, 0.6969], ["O", 0.1057, 0.2451, 0.7828], ["O", 0.2905, 0.625, 0.5156], ["Si", 0.5012, 0.594, 0.7714], ["N", 0.6409, 0.7449, 0.5248], ["O", 0.7953, 0.8571, 0.9572], ["Si", 0.938, 0.4874, 0.9243], ["Si", 0.5927, 0.3318, 0.8653], ["O", 0.2776, 0.4585, 0.9633], ["Si", 0.8124, 0.463, 0.8335], ["Si", 0.2853, 0.7751, 0.5167], ["Si", 0.5986, 0.3964, 0.937], ["O", 0.5239, 0.2629, 0.5142], ["O", 0.5705, 0.8887, 0.4614], ["N", 0.5553, 0.757, 0.6116], ["Ga", 0.8088, 0.2469, 0.5564], ["N", 0.3111, 0.8455, 0.7006], ["O", 0.8921, 0.6253, 0.9395], ["Si", 0.2949, 0.5162, 0.8329], ["O", 0.0939, 0.2266, 0.9544], ["Si", 0.45, 0.6003, 0.8995], ["Si", 0.4133, 0.1013, 0.8494], ["Si", 0.5353, 0.7687, 0.5628], ["Si", 0.3775, 0.5127, 0.5081], ["O", 0.3079, 0.3971, 0.5305], ["Si", 0.9699, 0.2695, 0.8014], ["O", 0.6889, 0.1525, 0.7323], ["O", 0.3763, 0.8684, 0.9839], ["N", 0.3355, 0.8188, 0.7922], ["O", 0.6819, 0.4891, 0.9642], ["O", 0.9571, 0.8832, 0.5352], ["Si", 0.0997, 0.2713, 0.6577], ["N", 0.9139, 0.1179, 0.5578], ["N", 0.2857, 0.2651, 0.4635], ["O", 0.965, 0.2351, 0.85], ["N", 0.1102, 0.9319, 0.6867], ["O", 0.4089, 0.4835, 0.4587], ["O", 0.8892, 0.179, 0.7732], ["O", 0.655, 0.5936, 0.6681], ["N", 0.6649, 0.2754, 0.9099], ["Si", 0.5952, 0.4844, 0.6939], ["O", 0.7629, 0.5321, 0.5], ["O", 0.6936, 0.0492, 0.8759], ["N", 0.0203, 0.1747, 0.6858], ["Ga", 0.4576, 0.2891, 0.45], ["O", 0.3469, 0.0891, 0.8931], ["O", 0.2456, 0.3786, 0.8264], ["Si", 0.2621, 0.9869, 0.682], ["N", 0.2703, 0.8266, 0.4689], ["O", 0.0215, 0.8117, 0.9673], ["O", 0.9159, 0.4091, 0.8014], ["N", 0.5411, 0.463, 0.8929], ["O", 0.1336, 0.8393, 0.8383], ["O", 0.8616, 0.467, 0.8811], ["O", 0.2716, 0.2937, 0.6737], ["O", 0.2487, 0.0646, 0.961], ["O", 0.8786, 0.1263, 0.9155], ["Si", 0.3692, 0.7847, 0.7427], ["O", 0.67, 0.2973, 0.5814], ["Si", 0.7873, 0.7392, 0.8041], ["Si", 0.464, 0.8094, 0.8255], ["O", 0.6701, 0.3574, 0.6874], ["Si", 0.6299, 0.2146, 0.6929], ["O", 0.2566, 0.2937, 0.9066], ["O", 0.9492, 0.0292, 0.4738], ["O", 0.2832, 0.0887, 0.7186], ["O", 0.6452, 0.1184, 0.4363], ["O", 0.683, 0.0719, 0.9592], ["Si", 0.0704, 0.8823, 0.5669], ["Ga", 0.2957, 0.1682, 0.6019], ["O", 0.2592, 0.4976, 0.6306], ["O", 0.1142, 0.0864, 0.892], ["O", 0.3241, 0.1599, 0.5414], ["O", 0.7004, 0.8255, 0.6798], ["Si", 0.7947, 0.0801, 0.7563], ["O", 0.8032, 0.7091, 0.6177], ["O", 0.9434, 0.8082, 0.892], ["Si", 0.9071, 0.7743, 0.9384], ["Si", 0.8818, 0.005, 0.5194], ["Si", 0.1533, 0.7881, 0.7054], ["O", 0.8925, 0.3708, 0.5344], ["O", 0.7685, 0.5972, 0.8168], ["O", 0.1273, 0.7725, 0.7549]]}, "structure_after_r2scan": {"lattice_angstrom": [[10.88, 0.0, 0.0], [0.0, 10.88, 0.0], [0.0, 0.0, 32.231]], "sites_fractional": [["Si", 0.9949, 0.0326, 0.4251], ["Si", 0.2216, 0.2155, 0.418], ["Si", 0.0278, 0.5207, 0.4213], ["Si", 0.2127, 0.75, 0.426], ["Si", 0.5192, 0.0542, 0.4365], ["Si", 0.7256, 0.2559, 0.4225], ["Si", 0.492, 0.5408, 0.418], ["Si", 0.7284, 0.7007, 0.4194], ["Si", 0.1288, 0.3739, 0.3798], ["Si", 0.379, 0.113, 0.3815], ["Si", 0.1007, 0.8798, 0.3834], ["Si", 0.3555, 0.6498, 0.3788], ["Si", 0.6023, 0.3837, 0.3818], ["Si", 0.8654, 0.1418, 0.3809], ["Si", 0.6319, 0.8568, 0.3825], ["Si", 0.8772, 0.6099, 0.3787], ["Si", 0.9992, 0.2531, 0.3374], ["Si", 0.2439, 0.9913, 0.3395], ["Si", 0.9941, 0.7492, 0.338], ["Si", 0.2521, 0.502, 0.3377], ["Si", 0.4957, 0.2464, 0.3381], ["Si", 0.748, 0.0011, 0.3404], ["Si", 0.4956, 0.7542, 0.3374], ["Si", 0.7429, 0.4921, 0.3374], ["Si", 0.125, 0.125, 0.2954], ["Si", 0.375, 0.375, 0.2954], ["Si", 0.125, 0.625, 0.2954], ["Si", 0.375, 0.875, 0.2954], ["Si", 0.625, 0.125, 0.2954], ["Si", 0.875, 0.375, 0.2954], ["Si", 0.625, 0.625, 0.2954], ["Si", 0.875, 0.875, 0.2954], ["Si", 0.0, 0.0, 0.2532], ["Si", 0.25, 0.25, 0.2532], ["Si", 0.0, 0.5, 0.2532], ["Si", 0.25, 0.75, 0.2532], ["Si", 0.5, 0.0, 0.2532], ["Si", 0.75, 0.25, 0.2532], ["Si", 0.5, 0.5, 0.2532], ["Si", 0.75, 0.75, 0.2532], ["Si", 0.125, 0.375, 0.211], ["Si", 0.375, 0.125, 0.211], ["Si", 0.125, 0.875, 0.211], ["Si", 0.375, 0.625, 0.211], ["Si", 0.625, 0.375, 0.211], ["Si", 0.875, 0.125, 0.211], ["Si", 0.625, 0.875, 0.211], ["Si", 0.875, 0.625, 0.211], ["Si", 0.0, 0.25, 0.1688], ["Si", 0.25, 0.0, 0.1688], ["Si", 0.0, 0.75, 0.1688], ["Si", 0.25, 0.5, 0.1688], ["Si", 0.5, 0.25, 0.1688], ["Si", 0.75, 0.0, 0.1688], ["Si", 0.5, 0.75, 0.1688], ["Si", 0.75, 0.5, 0.1688], ["Si", 0.125, 0.125, 0.1266], ["Si", 0.375, 0.375, 0.1266], ["Si", 0.125, 0.625, 0.1266], ["Si", 0.375, 0.875, 0.1266], ["Si", 0.625, 0.125, 0.1266], ["Si", 0.875, 0.375, 0.1266], ["Si", 0.625, 0.625, 0.1266], ["Si", 0.875, 0.875, 0.1266], ["Si", 0.0011, 0.004, 0.0818], ["Si", 0.2483, 0.2506, 0.0842], ["Si", 0.9965, 0.5012, 0.0845], ["Si", 0.2585, 0.7461, 0.0859], ["Si", 0.5078, 0.9936, 0.0833], ["Si", 0.767, 0.2301, 0.0846], ["Si", 0.5066, 0.4974, 0.0841], ["Si", 0.7458, 0.7515, 0.0814], ["Si", 0.1161, 0.3705, 0.043], ["Si", 0.3812, 0.1241, 0.0438], ["Si", 0.1452, 0.8853, 0.0458], ["Si", 0.3824, 0.6232, 0.0419], ["Si", 0.6579, 0.3739, 0.0483], ["Si", 0.8829, 0.1182, 0.0307], ["Si", 0.6125, 0.8612, 0.0345], ["Si", 0.8782, 0.6307, 0.0398], ["Si", 0.997, 0.2794, 0.9891], ["Si", 0.2841, 0.9851, 0.9991], ["Si", 0.0447, 0.7397, 0.0077], ["Si", 0.2286, 0.5177, 0.0077], ["Si", 0.5118, 0.2672, 0.0132], ["Si", 0.7446, 0.9745, 0.991], ["Si", 0.4607, 0.7499, 0.988], ["Si", 0.7863, 0.4732, 0.9983], ["O", 0.5695, 0.5222, 0.7387], ["Si", 0.1728, 0.7592, 0.8024], ["Si", 0.2416, 0.268, 0.5121], ["N", 0.3032, 0.5434, 0.8857], ["Si", 0.3473, 0.3979, 0.6412], ["Si", 0.1163, 0.5453, 0.6511], ["Ga", 0.5164, 0.3735, 0.5563], ["O", 0.3119, 0.3112, 0.7536], ["O", 0.1133, 0.0227, 0.5679], ["N", 0.6097, 0.6143, 0.4441], ["Si", 0.8027, 0.8344, 0.7085], ["O", 0.9146, 0.7643, 0.683], ["O", 0.6825, 0.3802, 0.8298], ["O", 0.7708, 0.3257, 0.466], ["O", 0.4969, 0.2301, 0.8449], ["Si", 0.7189, 0.1338, 0.9142], ["N", 0.7162, 0.9922, 0.5087], ["O", 0.103, 0.2396, 0.5257], ["N", 0.4847, 0.9735, 0.8339], ["O", 0.0759, 0.48, 0.9127], ["Si", 0.8467, 0.4345, 0.4912], ["O", 0.4554, 0.7175, 0.8605], ["Ga", 0.5578, 0.1797, 0.6078], ["N", 0.1173, 0.2301, 0.6073], ["Si", 0.9682, 0.8648, 0.8482], ["Si", 0.6604, 0.7383, 0.6379], ["O", 0.5126, 0.0661, 0.5693], ["Si", 0.643, 0.9756, 0.8331], ["O", 0.3864, 0.8391, 0.5432], ["O", 0.0595, 0.4157, 0.6684], ["O", 0.7785, 0.7891, 0.4576], ["O", 0.133, 0.6264, 0.9943], ["N", 0.4142, 0.2989, 0.6058], ["O", 0.4933, 0.326, 0.9678], ["Si", 0.9306, 0.7323, 0.6324], ["O", 0.1487, 0.6557, 0.684], ["O", 0.6447, 0.1415, 0.6522], ["O", 0.4606, 0.0406, 0.4837], ["O", 0.1561, 0.7953, 0.5471], ["O", 0.9657, 0.47, 0.4643], ["O", 0.3062, 0.0383, 0.6403], ["O", 0.6776, 0.828, 0.8296], ["Si", 0.9703, 0.1194, 0.8776], ["O", 0.3556, 0.6352, 0.7384], ["Si", 0.461, 0.1186, 0.5259], ["O", 0.4777, 0.2283, 0.7019], ["O", 0.9376, 0.0086, 0.8451], ["N", 0.5176, 0.5223, 0.5271], ["Si", 0.2088, 0.1589, 0.9218], ["O", 0.4228, 0.5264, 0.8084], ["O", 0.1246, 0.6267, 0.4354], ["Si", 0.6242, 0.6075, 0.4984], ["O", 0.1904, 0.6151, 0.813], ["O", 0.1131, 0.1219, 0.4303], ["Si", 0.2376, 0.2709, 0.7956], ["O", 0.4418, 0.4687, 0.6708], ["O", 0.2965, 0.1455, 0.8134], ["Si", 0.2217, 0.4427, 0.9174], ["Si", 0.6765, 0.8691, 0.4835], ["Si", 0.3366, 0.2295, 0.7135], ["O", 0.0082, 0.6067, 0.624], ["O", 0.9061, 0.795, 0.8095], ["N", 0.861, 0.9815, 0.7217], ["N", 0.901, 0.3993, 0.9683], ["O", 0.5081, 0.7468, 0.7761], ["O", 0.7023, 0.0255, 0.7901], ["Si", 0.0479, 0.1592, 0.5646], ["O", 0.7573, 0.7636, 0.7503], ["N", 0.4745, 0.6727, 0.9445], ["O", 0.0087, 0.8421, 0.6114], ["Si", 0.993, 0.0323, 0.6978], ["O", 0.0964, 0.2587, 0.7817], ["O", 0.2902, 0.6297, 0.5187], ["Si", 0.4705, 0.5905, 0.767], ["N", 0.6038, 0.759, 0.5141], ["O", 0.7916, 0.8597, 0.9604], ["Si", 0.9316, 0.4913, 0.9239], ["Si", 0.5839, 0.3375, 0.865], ["O", 0.2742, 0.4624, 0.9637], ["Si", 0.8025, 0.4698, 0.8328], ["Si", 0.2718, 0.7791, 0.5151], ["Si", 0.5932, 0.3972, 0.937], ["O", 0.5141, 0.2544, 0.5141], ["O", 0.5827, 0.9101, 0.4339], ["N", 0.551, 0.7747, 0.6053], ["Ga", 0.7957, 0.2547, 0.5534], ["N", 0.3099, 0.8477, 0.7059], ["O", 0.8849, 0.6287, 0.9388], ["Si", 0.2885, 0.5218, 0.8342], ["O", 0.0865, 0.2306, 0.9537], ["Si", 0.4466, 0.6067, 0.8999], ["Si", 0.4, 0.1121, 0.8491], ["Si", 0.5197, 0.7946, 0.5575], ["Si", 0.371, 0.5158, 0.507], ["O", 0.3034, 0.3973, 0.5292], ["Si", 0.9619, 0.2757, 0.8018], ["O", 0.6966, 0.1772, 0.7299], ["O", 0.3713, 0.8732, 0.9835], ["N", 0.3116, 0.8271, 0.7956], ["O", 0.6772, 0.491, 0.9633], ["O", 0.933, 0.8858, 0.5366], ["Si", 0.0909, 0.2722, 0.6575], ["N", 0.8978, 0.1234, 0.5535], ["N", 0.2824, 0.261, 0.4635], ["O", 0.9627, 0.2439, 0.8506], ["N", 0.1074, 0.9306, 0.6894], ["O", 0.3971, 0.4893, 0.4571], ["O", 0.8851, 0.1758, 0.7761], ["O", 0.6364, 0.6094, 0.664], ["N", 0.6562, 0.2761, 0.9086], ["Si", 0.5796, 0.4964, 0.6883], ["O", 0.7614, 0.5524, 0.5027], ["O", 0.6854, 0.0483, 0.8738], ["N", 0.0184, 0.1738, 0.687], ["Ga", 0.4515, 0.2969, 0.4495], ["O", 0.3369, 0.0976, 0.8931], ["O", 0.2413, 0.3842, 0.8269], ["Si", 0.2597, 0.9856, 0.6844], ["N", 0.2648, 0.8236, 0.4669], ["O", 0.0207, 0.8113, 0.9635], ["O", 0.904, 0.4135, 0.8004], ["N", 0.5353, 0.4671, 0.8935], ["O", 0.1105, 0.8307, 0.8407], ["O", 0.8551, 0.4745, 0.88], ["O", 0.2632, 0.2955, 0.6723], ["O", 0.2413, 0.0687, 0.9613], ["O", 0.8688, 0.1297, 0.9142], ["Si", 0.3694, 0.7828, 0.7485], ["O", 0.6573, 0.2984, 0.5804], ["Si", 0.7707, 0.7451, 0.8004], ["Si", 0.4411, 0.8227, 0.8263], ["O", 0.6595, 0.3722, 0.6827], ["Si", 0.6238, 0.2293, 0.6914], ["O", 0.2484, 0.2999, 0.9068], ["O", 0.9425, 0.0233, 0.4723], ["O", 0.282, 0.0941, 0.7187], ["O", 0.6478, 0.132, 0.4356], ["O", 0.6764, 0.0726, 0.9583], ["Si", 0.0536, 0.884, 0.5651], ["Ga", 0.2806, 0.16, 0.601], ["O", 0.243, 0.4976, 0.6278], ["O", 0.1062, 0.0903, 0.8923], ["O", 0.3147, 0.1549, 0.5405], ["O", 0.6884, 0.8382, 0.6762], ["Si", 0.7865, 0.0886, 0.7551], ["O", 0.7939, 0.7175, 0.615], ["O", 0.9114, 0.8152, 0.8905], ["Si", 0.8977, 0.7777, 0.9383], ["Si", 0.8657, 0.0059, 0.5161], ["Si", 0.154, 0.787, 0.7079], ["O", 0.8821, 0.3828, 0.5362], ["O", 0.7579, 0.6036, 0.8148], ["O", 0.1112, 0.7673, 0.7558]]}, "definitions": "The barrier for holes is the channel's valence edge less the insulator's, and that for electrons is the insulator's conduction edge less the channel's. By our own rule, the glass's valence edge passes over one filled level for every 20 anions, which in oxides usually puts it 0.2 to 0.7 eV under the highest, and with nitrogen can put it further. Its conduction edge passes over up to as many empty levels that are spread over fewer than ten atoms.", "run_times": ["r²SCAN and HSE06 on the channel's crystal in our DFT code (8 atoms): 26 s on 16 vCPUs (Intel Xeon).", "melt, quench and vibrations of the glass with PET-MAD, 6 runs (119 atoms): 2,761 to 3,071 s each on 4 vCPUs (AMD EPYC).", "r²SCAN relaxation of the glass in our DFT code, 5 runs (119 atoms): 201 to 391 s each on 16 vCPUs (Intel Xeon).", "levels of the glass in our DFT code, once with HSE06 and twice with dielectric-dependent PBE0, 5 runs (119 atoms): 186 to 902 s each on 16 vCPUs (AMD EPYC, Intel Xeon).", "r²SCAN relaxation of the glass in our DFT code, with no result: 1,004 s on 16 vCPUs (Intel Xeon).", "melt and quench of the insulator on the channel with PET-MAD, 10 runs (241 atoms): 746 to 1,467 s each on 16 vCPUs (AMD EPYC, Intel Xeon).", "r²SCAN relaxation of the stack in our DFT code, 10 runs (241 atoms): 98 to 322 s each on 16 vCPUs (AMD EPYC, Intel Xeon)."]}